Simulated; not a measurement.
{"formula": "Mg5Pt4Sn", "space_group": "P4/mmm", "property": "orbital make-up of the electronic states", "method": {"name": "r²SCAN, with Löwdin's projections of the states", "program": "our DFT code", "known_error": "In our tests on 61 crystals, our DFT code and VASP agreed within 0.05 eV on a centre and 1 point on a share nine times in ten, but another choice of orbitals often changes a share by 10 to 60% of itself, and typically moves a centre by 0.1 eV, or by 0.3 for an early metal's d and 0.7 for a metal's p."}, "notes": ["Our DFT code projects the states on free atoms' orbitals, made orthogonal by Löwdin's method, and our own script averages over energy, so counts and shares are approximate.", "A shell's centre is the mean energy of the middle 80% of its filled states, over all its element's atoms, and its marks are the means around their 10% and 90% points. Its count includes its share of the bonds, so a formally empty shell has one too.", "Energies are from the Fermi level, and states are counted down to −12 eV, or −17 for Sn 5s and Sn 5p. A shell may have gaps between its marks, so its centre is a mean and needn't be a level. Weight in a distant band can pull a mark far out, and the centre too.", "Densities of states are of both spins, and are converged to about 5%, except beside narrow peaks and in dips. Those at the Fermi level are averaged over about 0.1 eV, so beside a steep edge they take in its tail.", "These states are calculated without spin–orbit coupling, which would split Pt 5d and Sn 5p."], "caution": "Some of these results are doubtful; see the notes after them.", "values": {"filled_shells": {"Pt 5d": {"electrons_per_atom": 9.4, "centre_eV": -3.42, "lower_mark_eV": -5.0, "upper_mark_eV": -2.0}, "Sn 5s": {"electrons_per_atom": 1.6, "centre_eV": -7.39, "lower_mark_eV": -10.5, "upper_mark_eV": -2.3}, "Sn 5p": {"electrons_per_atom": 3.2, "centre_eV": -3.36, "lower_mark_eV": -7.8, "upper_mark_eV": -0.8}}, "states_at_the_fermi_level_per_eV_per_atom": 0.22, "mean_states_per_eV_per_atom_in_ranges_from_the_fermi_level": {"−1.5 to 0 eV": 0.27, "−0.3 to 0 eV": 0.23, "0 to 0.3 eV": 0.21, "0 to 1.5 eV": 0.31}, "shares_at_the_fermi_level_percent": {"Pt 5d": 19, "Sn 5p": 15, "Sn 5s": 4, "the rest": 62}, "states_at_the_fermi_level_per_eV_per_atom_of_its_element": {"Pt 5d": 0.1, "Sn 5s": 0.077, "Sn 5p": 0.33}}, "structure": {"cell": {"a": 3.017, "c": 18.641}, "sites": [["Mg", "1a", 0, 0, 0], ["Mg", "2g", 0, 0, 0.1834], ["Mg", "2g", 0, 0, 0.3658], ["Pt", "2h", 0.5, 0.5, 0.0922], ["Pt", "2h", 0.5, 0.5, 0.2772], ["Sn", "1d", 0.5, 0.5, 0.5]], "relaxed_in": "r²SCAN", "starting_structure": "a calculated one from the Alexandria database"}, "ground_state": {"method": "r²SCAN", "program": "our DFT code", "energy_above_hull_meV_per_atom": 58, "magnetic_order": "none"}, "notes_on_the_results": {"notes": ["Within 1.5 eV of the Fermi level the density of states, per eV and atom and averaged over about 0.1 eV, is highest (0.42) at the lower end of that range. Within 1.5 eV of the Fermi level it is lowest (0.21) at +0.10 eV.", "The rest of the states lies in shells that aren't named, such as most elements' outer s, or in no orbital, as between the atoms. At the Fermi level it is so large that the named shells are a poor description. Most metals' empty p shells aren't projected on, so their neighbours' counts and shares take in part of that weight.", "The remaining notes are on the crystal's structure and ground state.", "The crystal's relaxation moved far from the starting structure."]}, "run_times": {"this_property": ["Our DFT code, r²SCAN single point with density of states (10 atoms, 432 k-points, 1,936-point k-mesh for the density of states): 14 s on 16 vCPUs (AMD EPYC)."]}}